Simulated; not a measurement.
{"formula": "WO2I2", "space_group": "P4/mmm", "property": "plasma frequency and Fermi velocity", "method": {"name": "r²SCAN+rVV10", "program": "The DFT code and BoltzTraP2 26.3.1", "known_error": "In our tests on 28 metals, its plasma frequencies missed the measured ones by 13% in the median and were mostly too high, most of all in the magnets Fe and FeSn, at 1.7 and 2.6 times the measured."}, "notes": ["BoltzTraP2 interpolated the bands from 360 irreducible k-points. The sums over the Fermi surface are at 300 K, without spin–orbit coupling. The plasma frequency is Drude's, unscreened. All electrons are taken to have one mean free path λ, which isn't calculated. Correlations that make electrons heavier are left out."], "caution": "Some of these results are doubtful; see the notes after them.", "values": {"plasma_frequency_eV": 1.42, "rms_fermi_velocity_1e5_m_per_s": 3.37, "resistivity_times_mean_free_path_1e-16_ohm_m2": 97.6, "lowest_plasma_frequency_eV": 0.49, "highest_plasma_frequency_eV": 1.7, "resistivity_times_mean_free_path_along_best_axis_1e-16_ohm_m2": 71.6, "resistivity_times_mean_free_path_along_worst_axis_1e-16_ohm_m2": 359}, "structure": {"cell": {"a": 3.785, "c": 9.273}, "sites": [["W", "1a", 0, 0, 0], ["O", "2f", 0, 0.5, 0], ["I", "2g", 0, 0, 0.2913]], "relaxed_in": "r²SCAN+rVV10", "starting_structure": "a calculated one from the Alexandria database"}, "ground_state": {"method": "r²SCAN+rVV10", "program": "dft", "energy_above_hull_meV_per_atom": 24, "magnetic_order": "none"}, "notes_on_the_results": {"notes": ["The plasma frequency is 1.70 eV in the ab plane and 0.49 along c, with a root mean square of 1.42. On their own k-mesh, these sums have 0.18 states per eV and atom at the Fermi level.", "The resistivity times λ is 71.6 × 10⁻¹⁶ Ω m² in the ab plane and 359 along c, with a harmonic mean of 97.6.", "In this method it has few carriers, whose number rests on a slight overlap of the bands, so these figures are only rough.", "The remaining notes are on the crystal's structure and ground state.", "The crystal lies 24 meV per atom above another structure of this formula, one from our own calculations in space group C2/c.", "The ground state's bands, in r²SCAN+rVV10, touch or overlap only slightly, and that functional can close a real gap.", "Spin–orbit coupling takes the ground state's density of states at the Fermi level from 0.17 to 0.20 per eV per atom."]}, "run_times": {"this_property": ["r²SCAN+rVV10 single point with band energies, 2 runs (5 atoms, 384 k-points): 20 s (bands at 147 k-points) and 24 s (bands at 72 k-points) on 4 vCPUs (Intel Xeon).", "r²SCAN+rVV10 single point with band energies, 3 runs (5 atoms, 384 k-points): from 6 s (bands at 360 k-points) to 9 s (bands at 320 k-points) on 16 vCPUs (Intel Xeon), summing to 23 s.", "BoltzTraP2, band interpolation and Boltzmann transport, 3 runs (5 atoms, 3 bands): from 3 s (72 irreducible k-points) to 3 s (360 irreducible k-points) on 4 vCPUs (AMD EPYC), summing to 9 s.", "Together these used 9.7 vCPU-minutes."]}}